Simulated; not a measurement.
{"formula": "SrRh6GeSb3", "space_group": "P-6m2", "property": "optical response and colour of a metal", "method": {"name": "r²SCAN", "program": "dft", "known_error": "In our tests on 21 metals, its reflectance near 633 nm missed the measured one by 4 percentage points in the median, but by 19 to 28 in copper, TiN and AuAl₂, and in an earlier test by 38 in VN."}, "notes": ["The spectrum is that of independent particles, without local fields or spin–orbit coupling. The free electrons' damping isn't calculated, but taken as 0.1 eV. The transitions between bands are smeared by 0.1 eV, and their lifetimes, which would smooth peaks and dips, are left out.", "A reflectance is a flat surface's at normal incidence, and the colour is that of its mirror reflection in daylight. They and ε are means over polarisations. The film is free-standing and has that mean ε, and the sunlight is AM1.5G. The sphere is far smaller than the wavelength, and a value for a range is a mean over photon energy. The dip is the lowest clear local minimum from 390 to 750 nm, and its place is only rough.", "The lowest plasmon is taken as the first energy at which ε₁ rises through zero with an ε₂ under 2, or under 5 if that zero is sharp. The strongest peak of energy loss can lie far higher. Over 8 eV ε₁ often grazes zero, so the plasmon can be many eV wide, and another zero could have counted. Its energy hasn't been tested against measurement."], "values": {"unscreened_plasma_energy_of_free_electrons_eV": 3.17, "least_unscreened_plasma_energy_over_polarisations_eV": 3.06, "polarisation_of_plasmon_and_onset": "none, as they are those of the mean ε", "lowest_plasmon_eV": 17.71, "interband_onset_eV": null, "reflectance_percent": {"450 nm": 53, "550 nm": 52, "633 nm": 50, "650 nm": 51}, "permittivity_at_633_nm": {"ε1": 4.4, "ε2": 20}, "dip_in_reflectance": {"wavelength_nm": 610, "reflectance_percent": 50}, "interband_ε2": {"0.5 eV": 31, "0.75 eV": 29, "1 eV": 19, "1.25 eV": 26, "1.5 eV": 26, "2 eV": 19, "3 eV": 13, "5 eV": 6.9}, "colour_CIELAB": {"L*": 77, "a*": -2, "b*": -1, "C*": 2}, "sunlight_absorbed_by_an_opaque_piece_percent": 47, "daylight_through_a_10_nm_film_percent": 22, "width_of_hyperbolic_range_eV": 0.0, "absorption_of_a_small_sphere_in_water_um2_per_um3": {"400 to 700 nm": 14, "700 to 1350 nm": 4.7}, "mean_interband_ε2_from_800_to_2500_nm": 25}, "structure": {"cell": {"a": 7.509, "c": 3.982}, "sites": [["Sr", "1a", 0, 0, 0], ["Rh", "3j", 0.5294, 0.4706, 0], ["Rh", "3k", 0.2088, 0.7912, 0.5], ["Ge", "1c", "1/3", "2/3", 0], ["Sb", "3k", 0.8085, 0.1915, 0.5]], "relaxed_in": "r²SCAN", "starting_structure": "a calculated one from the Open Quantum Materials Database"}, "ground_state": {"method": "r²SCAN", "program": "dft", "energy_above_hull_meV_per_atom": 1, "magnetic_order": "none"}, "notes_on_the_results": {"notes": ["The free electrons' plasma energy is 3.17 eV (3.2 across c and 3.1 along c). The mean ε₁ first rises through zero at 0.85 eV, but with an ε₂ of 24 that is too damped to count as a plasmon. The lowest zero that is sharp, or has little loss, is the plasmon at 17.71 eV.", "Up to 8 eV, the mean ε₂ of the transitions between bands has local peaks of 26 at 1.4 eV and 7.2 at 6.6 eV. It is already over 1 at 0.3 eV, the lowest energy that is looked at, so no onset is given. A clear window, in which it stays under 1 just above the plasmon, is looked for only where the plasmon lies under 5 eV.", "At 633 nm, depending on the polarisation, it reflects 49% across c and 52% along c, a contrast of 2 points by the unrounded values.", "The absorption of a small sphere of it in water has no strong, clear peak between 0.5 and 5 eV, but rises to 61 μm² per μm³ by 5 eV. The sphere's plasmon needs ε₁ near −3.5 and a small ε₂.", "From 5.05 eV to 5.56 eV, ε₁ is negative for one polarisation and positive for another, and that is the widest of several such stretches. But to count as hyperbolic it has to be larger in size than ε₂ in both, and no such range is 0.05 eV wide. Within that stretch it comes nearest at 5.28 eV, where ε is 0.86 + 6.7i across c and −1.3 + 7.4i along c."]}, "run_times": {"this_property": ["r²SCAN single point with independent-particle optics (11 atoms, 396 k-points, 181 bands, k·p interpolation between the k-points): 2.6 min on 4 vCPUs (AMD EPYC)."]}}